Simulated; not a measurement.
{"formula": "Fe3RhAl4", "space_group": "P4/mmm", "property": "magnetic moments under pressure", "method": {"name": "r²SCAN, from cells of slightly less and more volume with the shape and atoms relaxed, at 0 K", "program": "dft", "known_error": "In our tests of r²SCAN on three strongly magnetic metals, the net moment's fall with pressure was within 12% of the measured one in two of them, but three times too small in YFe₂, and in 29 crystals whose d ln m/d ln V was 1 or more, another meta-GGA found no magnetic order in half, and typically differed by a factor of two in the rest."}, "notes": ["The remaining notes are on the crystal's structure and ground state.", "Another structure of this formula, one from Alexandria in space group P4/mmm too, with much the same sites, lies 11 meV per atom below the crystal.", "r²SCAN puts the magnetic metals Cr, Fe and Co too low in energy beside many of their compounds, so one that has been made can seem unstable, most of all where that element is among its competing phases.", "r²SCAN can give a metal moments that are too large, or that the real one lacks, and can choose the wrong order."], "caution": "Some of these results are doubtful; see the notes after them.", "values": {"hydrostatic_bulk_modulus_GPa": 128}, "structure": {"cell": {"a": 2.898, "c": 12.128}, "sites": [["Fe", "1a", 0, 0, 0], ["Fe", "2g", 0, 0, 0.2484], ["Rh", "1b", 0, 0, 0.5], ["Al", "2h", 0.5, 0.5, 0.125], ["Al", "2h", 0.5, 0.5, 0.373]], "relaxed_in": "r²SCAN", "starting_structure": "a calculated one from the Alexandria database"}, "ground_state": {"method": "r²SCAN", "program": "dft", "energy_above_hull_meV_per_atom": 50, "magnetic_order": "antiferromagnetic"}, "notes_on_the_results": {"notes": ["With 2% less and more volume (steps of 0.02 in ln V), and the shape and atoms relaxed, in the same magnetic order, the pressure changes by +2.62 and −2.51 GPa, which is a bulk modulus of 128 GPa. Each 1% of volume changes a by 0.23% and c by 0.54%.", "The integral of the spin density's size, which is 0.94 μB per atom, changes by −3.94% when squeezed and by +3.37% when stretched, so d ln m/d ln V is 1.83.", "Its elastic constants didn't settle whether the structure is mechanically stable, and these results are for it with its symmetry kept.", "The remaining notes are on the crystal's structure and ground state.", "In its magnetic order, a distortion strains the crystal by up to 2.6%, which is averaged out in the structure that is given."]}, "run_times": {"this_property": ["r²SCAN relaxation in a fixed cell, 8 runs (16 atoms, 432 k-points, spin-polarised): from 24 s (3 steps) to 60 s (4 steps) on 16 vCPUs (AMD EPYC), summing to 5.5 min."]}}